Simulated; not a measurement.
{"formula": "ZrOsSi", "space_group": "Pnma", "property": "Seebeck coefficient against doping and temperature", "of": {"carriers": "electrons"}, "method": {"name": "Boltzmann equation at a constant relaxation time, on r²SCAN's bands with spin–orbit coupling", "program": "The DFT code and BoltzTraP2 26.3.1", "known_error": "In our tests on six undoped semimetals at 300 K, it had the wrong sign in four, and missed the measured coefficients by 9 to 177 μV/K. In later tests with the DFT code on ScAs and WSi₂, whose bands overlap by over 1 eV, it had the right signs, and missed their small coefficients by up to 7 μV/K. Our only test on a doped crystal whose bands overlap by over 0.1 eV in r²SCAN was Cu₃SbSe₄, which is really a semiconductor, and there it missed measured coefficients by up to 340 μV/K."}, "notes": ["BoltzTraP2 interpolated the bands from 628 k-points that symmetry leaves distinct, and misses further points near the edges by about 2 meV.", "In an intermetallic compound of a transition metal, HSE06 can make the gap far too wide.", "Each mass is that of one parabolic band with as many electrons and the same conductivity or Seebeck coefficient. Those are of the electrons alone, and count the undoped crystal's own among them.", "The values without an axis are for grains of all orientations side by side.", "While one sign of carrier conducts, the coefficient depends on how the relaxation time changes with energy, and not on its length. The second set of values has scattering in proportion to the density of states, which in doped crystals missed measurements by more, nearly always falling short, and sometimes had the wrong sign. Among undoped semimetals it had the measured sign in CoSi, NbP, NbAs, TaAs and ScAs, but on r²SCAN's bands not in Fe₂VAl.", "Doping only moves the Fermi level in the static crystal's bands, which is crude at 10²¹ per cm³. Phonon drag and polarons are left out, and whether the crystal can be so doped or so heated isn't calculated."], "caution": "Some of these results are doubtful; see the notes after them.", "structure": {"cell": {"a": 6.44, "b": 4.071, "c": 7.41}, "sites": [["Zr", "4c", 0.0083, 0.25, 0.1857], ["Os", "4c", 0.1616, 0.25, 0.5588], ["Si", "4c", 0.2896, 0.25, 0.8794]], "relaxed_in": "r²SCAN", "starting_structure": "a calculated one from the Materials Project"}, "values": {"net_doping_per_cm3": [1e+18, 1e+19, 1e+20, 1e+21], "seebeck_coefficient_microvolt_per_K": {"300 K": [1, 0, -16, -70], "600 K": [-10, -11, -23, -92], "900 K": [-26, -27, -33, -80]}, "seebeck_coefficient_with_scattering_by_density_of_states_microvolt_per_K": {"300 K": [12, 12, 10, -6], "600 K": [-3, -3, -3, -15], "900 K": [-20, -20, -21, -29]}, "seebeck_coefficient_by_axis_microvolt_per_K": {"a": {"300 K": [-48, -50, -71, -87], "600 K": [-80, -81, -93, -123], "900 K": [-100, -100, -104, -121]}, "b": {"300 K": [4, 0, -32, -65], "600 K": [36, 34, 17, -77], "900 K": [47, 46, 38, -34]}, "c": {"300 K": [20, 20, 17, -49], "600 K": [6, 6, 0, -68], "900 K": [-25, -26, -30, -71]}}, "conductivity_over_relaxation_time_1e18_per_ohm_m_s": {"300 K": [17, 16, 17, 32], "600 K": [25, 25, 25, 36], "900 K": [36, 36, 36, 43]}, "conductivity_over_relaxation_time_by_axis_1e18_per_ohm_m_s": {"a": {"300 K": [11, 11, 13, 41], "600 K": [21, 21, 22, 42], "900 K": [34, 34, 35, 49]}, "b": {"300 K": [10, 10, 11, 28], "600 K": [21, 21, 21, 28], "900 K": [34, 33, 33, 35]}, "c": {"300 K": [28, 28, 27, 28], "600 K": [32, 32, 32, 37], "900 K": [40, 40, 40, 46]}}, "undoped_seebeck_coefficient_microvolt_per_K": {"300 K": 1, "600 K": -10, "900 K": -26}, "undoped_seebeck_coefficient_with_scattering_by_density_of_states_microvolt_per_K": {"300 K": 12, "600 K": -3, "900 K": -20}, "undoped_seebeck_coefficient_by_axis_microvolt_per_K": {"a": {"300 K": -48, "600 K": -80, "900 K": -100}, "b": {"300 K": 4, "600 K": 36, "900 K": 47}, "c": {"300 K": 20, "600 K": 6, "900 K": -25}}, "undoped_conductivity_over_relaxation_time_1e18_per_ohm_m_s": {"300 K": 17, "600 K": 25, "900 K": 36}, "undoped_conductivity_over_relaxation_time_by_axis_1e18_per_ohm_m_s": {"a": {"300 K": 11, "600 K": 21, "900 K": 34}, "b": {"300 K": 10, "600 K": 21, "900 K": 34}, "c": {"300 K": 28, "600 K": 32, "900 K": 40}}, "undoped_carriers_of_each_sign_per_cm3": {"300 K": 1.6e+20, "600 K": 3.6e+20, "900 K": 7e+20}, "fermi_level_above_the_conduction_band_bottom_eV": {"300 K": [0.04, 0.04, 0.05, 0.15], "600 K": [0.04, 0.04, 0.05, 0.13], "900 K": [0.05, 0.05, 0.05, 0.12]}, "conductivity_mass_in_electron_masses": {"300 K": [1.0, 1.0, 1.0, 1.0], "600 K": [1.0, 1.0, 1.0, 1.1], "900 K": [1.1, 1.1, 1.1, 1.2]}, "seebeck_mass_in_electron_masses": {"300 K": [2.3, 2.3, 2.4, 3.3], "600 K": [3.0, 3.0, 3.0, 3.2], "900 K": [3.0, 3.0, 3.0, 2.9]}, "highest_power_factor_over_relaxation_time_1e10_W_per_m_K2_s": {"300 K": 16, "600 K": 30, "900 K": 28}, "doping_at_that_power_factor_per_cm3": {"300 K": 1e+21, "600 K": 1e+21, "900 K": 1e+21}, "seebeck_coefficient_at_that_power_factor_microvolt_per_K": {"300 K": -70, "600 K": -92, "900 K": -80}, "overlap_of_these_bands_eV": 0.25}, "ground_state": {"method": "r²SCAN", "program": "dft", "energy_above_hull_meV_per_atom": 5, "magnetic_order": "none"}, "notes_on_the_results": {"notes": ["The undoped crystal's own electrons and holes change the coefficient by 10 μV/K or more up to 10²¹ per cm³ at 300 K, up to 10²¹ at 600 K and up to 10²¹ at 900 K, and the second set's often at heavier doping and lower temperature too. Those values, of which some even have their sign reversed, hang on the overlap, and on giving electrons and holes the same relaxation time. HSE06 gives these bands a gap of 0.02 eV.", "The bands have an overlap of 0.25 eV, against an overlap of 0.24 eV without spin–orbit coupling. A narrow gap or an overlap can change much with the method, and these results with it.", "Within 0.3 eV of their bottom, the conduction bands have minima at a point near k = (0, 0.5, 0.17) (one valley) and at a point near k = (0.15, 0.09, 0) (4 valleys, 0.18 eV higher). Here k is in the reciprocal axes of the conventional cell. Valleys with a barrier of under 15 meV between them count as one.", "If the real crystal has a gap, even HSE06 may leave it too narrow or closed, since the structure was relaxed without one, which can move the bonds that set it.", "The undoped values hang on the overlap, and the coefficient above all on the assumption that electrons and holes have the same relaxation time.", "The highest power factor is sought among the dopings of 10¹⁷ to 10²¹ per cm³ that give the coefficient the carriers' own sign, and leave the Fermi level within 0.5 eV of the overlap. At 300, 600 and 900 K it is still rising at one of those limits. At 300, 600 and 900 K its coefficient is under 100 μV/K in size, so the carriers' own conduction of heat would leave a poor thermoelectric.", "The remaining notes are on the crystal's structure and ground state.", "The crystal lies 5 meV per atom above another structure of this formula, one built by analogy with a form of HfOsSi, in space group Ima2."]}, "run_times": {"this_property": ["r²SCAN+SOC single point with band energies, 4 runs (12 atoms, 280 k-points): from 29 s (bands at 48 k-points) to 63 s (bands at 257 k-points) on 16 vCPUs (AMD EPYC), summing to 2.9 min.", "BoltzTraP2, band interpolation and Boltzmann transport (12 atoms, 12 bands, 628 irreducible k-points): 30 s on 4 vCPUs (AMD EPYC).", "BoltzTraP2, band interpolation and search for valleys (12 atoms, 12 bands, 628 irreducible k-points): 24 s on 4 vCPUs (AMD EPYC).", "Together these used 50 vCPU-minutes."]}}